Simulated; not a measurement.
{"material": "amorphous Ba₀.₇Nb₀.₃O₁.₄₅ on GaN", "family": "amorphous insulators on GaN and silicon carbide", "design": {"channel": "GaN", "host": "Ba", "guest": "Nb", "share": 0.3, "nitrogen": 0}, "what": "one cell of amorphous Ba₀.₇Nb₀.₃O₁.₄₅", "formula": "Ba28Nb12O58", "method": "Quenched from the melt with the learned potential PET-MAD, which also gave the vibrations, and relaxed with its cell in r²SCAN (our DFT code). The gap with vibrations is from one snapshot, so its difference from the gap at rest is noisy. A gap is at Γ. It passes over one filled level for every 20 anions, and up to as many empty ones that are spread over fewer than ten atoms. Our DFT code is version 0.2.0, and VASP is version 6.6.1, in our patched build r10. PET-MAD gives forces in two ways, as the gradient of its energy and by a quicker direct prediction, which needn't agree with it. This cell was quenched with the gradient, and the glasses in the method's own check against measurements with the direct forces. The optical permittivity is from r²SCAN in VASP.", "check_against_measurements": {"summary": "Barriers for holes were compared with 18 photoemission values from three groups, mostly of simple oxides on GaN. A change of insulator within one group's values was 0.63 eV off, against 1.03 eV for predicting no change, but among the metal oxides alone it was hardly better than predicting no change. Barriers for electrons failed the same check (1.6 eV off, no better than no change), and oxynitrides, the interface's own dipole and the other properties are unchecked.", "properties": {"barrier for holes": {"bar": "missed, with an error in a change of 0.63 eV, where 0.5 was allowed and predicting no change gives 1.03", "least_change_taken_as_resolved": "0.65 eV"}}, "failed": {"barrier for electrons": "an error in a change of 1.63 eV, against a bar of 0.50 and 1.60 for predicting no change"}}, "known_limit": "Against 12 measured cases on GaN and SiC, ten of this method's conduction edges were within about 0.8 eV, as often high as low. MgO's was about 3 eV too low, and that of an oxide of Al and Ti 1.5 eV too high. So a change in the barrier for electrons between insulators was no better than predicting none.", "caveats": ["By our own rule, a cell is partly crystallised if its cations' strongest Bragg peak is over half a perfect crystal's. Glassy ones have 0.15 to 0.4 of it, and some lie between.", "The hybrid's gaps of these glasses can miss those of real films by about 2 eV either way. Silica's is 9.9 eV against a measured 8.9 (Afanas'ev and Stesmans, 2000), and MgO's barriers on GaN are 2.3 eV for holes and 0.1 for electrons, against a measured 1.2 and 2.8 (Supardan and colleagues, 2019)."], "quench_ps": 13.8, "partly_crystallised": false, "density_g_cm3": 4.741, "optical_permittivity_zz": 3.275, "gap_ev": {"r2scan": 3.324, "hse06": 4.224, "dielectric_dependent_pbe0": 5.409, "dielectric_dependent_pbe0_with_vibrations": 5.451}, "cations": {"Ba": {"anions_around": 5.75, "median_bond_angstrom": 2.718}, "Nb": {"anions_around": 4.417, "median_bond_angstrom": 1.861}}, "largest_force_left_ev_angstrom": 0.14, "structure_from_learned_potential": {"lattice_angstrom": [[12.798, 0.0, 0.0], [0.0, 12.798, 0.0], [0.0, 0.0, 12.798]], "sites_fractional": [["Ba", 0.9473, 0.6754, 0.4087], ["Ba", 0.4044, 0.7183, 0.6945], ["Ba", 0.4139, 0.3299, 0.5135], ["Nb", 0.9546, 0.1839, 0.7882], ["Ba", 0.511, 0.5205, 0.8994], ["O", 0.9902, 0.9963, 0.5239], ["O", 0.5956, 0.4581, 0.2789], ["Ba", 0.4066, 0.0249, 0.6235], ["O", 0.9385, 0.518, 0.0623], ["O", 0.7933, 0.3498, 0.1587], ["O", 0.2125, 0.3906, 0.5696], ["O", 0.7709, 0.7244, 0.5217], ["O", 0.6513, 0.843, 0.2588], ["Ba", 0.7142, 0.7513, 0.8799], ["O", 0.4596, 0.3686, 0.7342], ["O", 0.099, 0.8055, 0.4223], ["O", 0.7488, 0.4885, 0.5787], ["O", 0.4503, 0.5193, 0.1068], ["Nb", 0.1956, 0.5782, 0.8949], ["O", 0.4287, 0.9422, 0.0259], ["Nb", 0.7807, 0.7988, 0.2117], ["O", 0.274, 0.6112, 0.5772], ["Ba", 0.8479, 0.9148, 0.6511], ["O", 0.3593, 0.4255, 0.3084], ["Ba", 0.6037, 0.8364, 0.4536], ["O", 0.6048, 0.659, 0.6801], ["Ba", 0.3259, 0.0403, 0.3435], ["Ba", 0.5658, 0.9985, 0.1785], ["O", 0.92, 0.1473, 0.924], ["O", 0.0031, 0.7496, 0.0854], ["O", 0.7224, 0.0017, 0.4785], ["O", 0.6192, 0.2077, 0.7913], ["O", 0.4307, 0.8325, 0.5453], ["Nb", 0.4623, 0.8827, 0.8969], ["O", 0.3793, 0.1616, 0.8034], ["Ba", 0.1324, 0.1687, 0.533], ["Ba", 0.6399, 0.2548, 0.1087], ["Nb", 0.1125, 0.1847, 0.2471], ["O", 0.0656, 0.2603, 0.3707], ["O", 0.7045, 0.5479, 0.9271], ["Ba", 0.3085, 0.7492, 0.4162], ["O", 0.5881, 0.9187, 0.8358], ["O", 0.2955, 0.8525, 0.2486], ["O", 0.4806, 0.7391, 0.9194], ["Ba", 0.1067, 0.889, 0.2103], ["Ba", 0.2866, 0.3538, 0.0772], ["Ba", 0.7223, 0.0585, 0.8742], ["Ba", 0.7344, 0.2851, 0.641], ["O", 0.2476, 0.1528, 0.1872], ["O", 0.0509, 0.6168, 0.9173], ["Ba", 0.9696, 0.3047, 0.055], ["O", 0.5685, 0.1937, 0.5429], ["O", 0.0879, 0.1555, 0.7386], ["O", 0.1374, 0.5157, 0.7532], ["O", 0.1232, 0.0623, 0.3398], ["O", 0.1947, 0.5891, 0.0535], ["Ba", 0.8919, 0.5117, 0.8484], ["Ba", 0.1471, 0.4411, 0.3407], ["Nb", 0.0433, 0.614, 0.0943], ["O", 0.1635, 0.2644, 0.9569], ["O", 0.0449, 0.8268, 0.6527], ["O", 0.8602, 0.898, 0.8495], ["O", 0.8275, 0.6585, 0.7295], ["O", 0.6982, 0.0747, 0.0659], ["Ba", 0.762, 0.3661, 0.3497], ["Nb", 0.4634, 0.5108, 0.2511], ["Ba", 0.3591, 0.7328, 0.1107], ["Nb", 0.0946, 0.8963, 0.5369], ["O", 0.5255, 0.0211, 0.3981], ["O", 0.3621, 0.905, 0.7974], ["O", 0.8848, 0.8928, 0.2536], ["O", 0.2562, 0.6974, 0.8548], ["O", 0.06, 0.5465, 0.514], ["O", 0.8064, 0.6667, 0.2643], ["O", 0.9955, 0.1355, 0.1754], ["O", 0.7694, 0.2085, 0.4592], ["O", 0.1206, 0.3274, 0.1848], ["Ba", 0.0541, 0.8205, 0.8667], ["Ba", 0.9078, 0.9809, 0.0442], ["Ba", 0.238, 0.0752, 0.9779], ["Nb", 0.6365, 0.118, 0.4371], ["O", 0.4397, 0.6475, 0.2921], ["O", 0.6362, 0.1757, 0.2981], ["O", 0.4876, 0.3104, 0.9583], ["O", 0.9226, 0.3247, 0.7754], ["O", 0.8521, 0.1213, 0.7072], ["O", 0.7681, 0.794, 0.07], ["Ba", 0.7416, 0.536, 0.1178], ["Ba", 0.8939, 0.0736, 0.3655], ["O", 0.323, 0.1698, 0.5044], ["Ba", 0.2206, 0.3092, 0.7847], ["Nb", 0.7345, 0.626, 0.6238], ["Nb", 0.4868, 0.2571, 0.8222], ["Nb", 0.1663, 0.5217, 0.6072], ["O", 0.2951, 0.4714, 0.8983], ["O", 0.0634, 0.5993, 0.2391], ["O", 0.1048, 0.9467, 0.011], ["O", 0.2227, 0.9598, 0.5492]]}, "structure_after_r2scan": {"lattice_angstrom": [[12.553, -0.043, 0.579], [-0.043, 13.277, -0.389], [0.579, -0.389, 12.411]], "sites_fractional": [["Ba", 0.9503, 0.6656, 0.4095], ["Ba", 0.4249, 0.7405, 0.6964], ["Ba", 0.4241, 0.3108, 0.481], ["Nb", 0.9513, 0.2001, 0.7953], ["Ba", 0.5249, 0.5024, 0.8823], ["O", 0.9748, 0.9814, 0.5319], ["O", 0.5789, 0.4752, 0.3191], ["Ba", 0.3978, 0.025, 0.6143], ["O", 0.9383, 0.5146, 0.0667], ["O", 0.7643, 0.3554, 0.1659], ["O", 0.2492, 0.4303, 0.5635], ["O", 0.7493, 0.7227, 0.5394], ["O", 0.688, 0.8083, 0.1642], ["Ba", 0.7036, 0.754, 0.9134], ["O", 0.511, 0.3523, 0.7242], ["O", 0.0956, 0.8022, 0.4163], ["O", 0.7576, 0.4934, 0.5754], ["O", 0.4883, 0.514, 0.1103], ["Nb", 0.2179, 0.5747, 0.9129], ["O", 0.489, 0.0431, 0.97], ["Nb", 0.8326, 0.7769, 0.1744], ["O", 0.2811, 0.6551, 0.5851], ["Ba", 0.8137, 0.8992, 0.6627], ["O", 0.355, 0.4044, 0.2882], ["Ba", 0.6279, 0.8336, 0.4151], ["O", 0.5953, 0.633, 0.7181], ["Ba", 0.3415, 0.0656, 0.3056], ["Ba", 0.561, 0.9535, 0.151], ["O", 0.8968, 0.166, 0.9319], ["O", 0.0111, 0.724, 0.1737], ["O", 0.7113, 0.0054, 0.4585], ["O", 0.5999, 0.1672, 0.7713], ["O", 0.4593, 0.8396, 0.5378], ["Nb", 0.4784, 0.9258, 0.8866], ["O", 0.3533, 0.1825, 0.7851], ["Ba", 0.1235, 0.1411, 0.531], ["Ba", 0.6096, 0.2449, 0.1277], ["Nb", 0.1071, 0.185, 0.2458], ["O", 0.0653, 0.2504, 0.3881], ["O", 0.7088, 0.5497, 0.9306], ["Ba", 0.3158, 0.7835, 0.417], ["O", 0.5994, 0.9095, 0.7902], ["O", 0.3243, 0.8664, 0.2275], ["O", 0.4968, 0.8225, 0.9804], ["Ba", 0.1202, 0.8966, 0.1982], ["Ba", 0.2844, 0.3411, 0.0707], ["Ba", 0.7119, 0.0688, 0.8846], ["Ba", 0.7108, 0.2703, 0.6311], ["O", 0.2406, 0.1547, 0.16], ["O", 0.0756, 0.6323, 0.951], ["Ba", 0.9622, 0.3127, 0.0687], ["O", 0.5473, 0.1628, 0.5484], ["O", 0.0835, 0.1455, 0.7477], ["O", 0.1556, 0.5405, 0.7664], ["O", 0.1271, 0.0619, 0.3277], ["O", 0.202, 0.5664, 0.0764], ["Ba", 0.9082, 0.5317, 0.856], ["Ba", 0.1485, 0.4247, 0.3654], ["Nb", 0.0458, 0.5939, 0.1212], ["O", 0.146, 0.2674, 0.9516], ["O", 0.017, 0.8151, 0.6556], ["O", 0.8355, 0.9091, 0.8594], ["O", 0.8235, 0.6642, 0.7379], ["O", 0.6944, 0.0763, 0.0911], ["Ba", 0.7547, 0.3833, 0.359], ["Nb", 0.4553, 0.5056, 0.2584], ["Ba", 0.3722, 0.7138, 0.1087], ["Nb", 0.0782, 0.8849, 0.5429], ["O", 0.5303, 0.0006, 0.3609], ["O", 0.3591, 0.9218, 0.8096], ["O", 0.8877, 0.8983, 0.2333], ["O", 0.3216, 0.669, 0.8945], ["O", 0.0743, 0.5602, 0.532], ["O", 0.8079, 0.6736, 0.2691], ["O", 0.9841, 0.1428, 0.1835], ["O", 0.7412, 0.2052, 0.4225], ["O", 0.1145, 0.3206, 0.1958], ["Ba", 0.0177, 0.8113, 0.8751], ["Ba", 0.8932, 0.0109, 0.0554], ["Ba", 0.2083, 0.0834, 0.9366], ["Nb", 0.6143, 0.1127, 0.4192], ["O", 0.4029, 0.6333, 0.2993], ["O", 0.5477, 0.2006, 0.3236], ["O", 0.4884, 0.302, 0.9521], ["O", 0.9639, 0.3392, 0.7944], ["O", 0.8474, 0.1546, 0.707], ["O", 0.8639, 0.743, 0.027], ["Ba", 0.7231, 0.534, 0.1263], ["Ba", 0.8902, 0.0635, 0.374], ["O", 0.3155, 0.1608, 0.4898], ["Ba", 0.1983, 0.3226, 0.7726], ["Nb", 0.7289, 0.6221, 0.639], ["Nb", 0.482, 0.2455, 0.8122], ["Nb", 0.1877, 0.5517, 0.6133], ["O", 0.2938, 0.4543, 0.8968], ["O", 0.0422, 0.5426, 0.2582], ["O", 0.0858, 0.9425, 0.0036], ["O", 0.2101, 0.9442, 0.5585]]}, "run_times": ["r²SCAN and HSE06 on the channel's crystal in our DFT code (4 atoms): 11 s on 16 vCPUs (Intel Xeon).", "melt and quench of the insulator on the channel with PET-MAD, 10 runs (275 atoms): 850 to 1,820 s each on 16 vCPUs (AMD EPYC, Intel Xeon).", "r²SCAN relaxation of the stack in our DFT code, 10 runs (365 atoms): 582 to 1,491 s each on 16 vCPUs (Intel Xeon).", "melt, quench and vibrations of the glass with PET-MAD, on its energy's gradient, 6 runs (98 atoms): 3,150 to 3,207 s each on 4 vCPUs (AMD EPYC).", "r²SCAN relaxation of the glass in our DFT code, 6 runs (98 atoms): 204 to 1,724 s each on 16 vCPUs (AMD EPYC, Intel Xeon).", "levels of the glass in our DFT code, once with HSE06 and twice with dielectric-dependent PBE0, 6 runs (98 atoms): 315 to 593 s each on 16 vCPUs (AMD EPYC)."]}